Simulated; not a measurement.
{"formula": "NpCo2Si2", "space_group": "I4/mmm", "property": "magnetic ground state among collinear orders", "method": {"name": "r²SCAN", "program": "dft", "known_error": "On compounds of Ce, Yb and the actinides in our tests, it told rightly whether a magnet has a net moment or is an antiferromagnet in 29 of 41, and gave moments to 30 of 43 that have no magnetic order."}, "notes": ["The moments are spins alone, and a site's is that within a sphere whose radius is about 0.4 of its atom's shortest bond.", "The values with spin–orbit coupling rest on a further run, with no atom moved and the spins started along c. All the others leave it out.", "A partly filled 5f shell has several states in r²SCAN, and a calculation can end in one that is up to 0.1 eV per atom above the lowest, with another gap and another ranking of the magnetic orders. In our tests, r²SCAN's volumes for metals with moments on uranium, plutonium or americium ran from 6% too small to 15% too large.", "The moments on neptunium are the spins alone, without the orbital moment, which opposes the spin and is usually as large or larger. The real moments on neptunium, and their order, may be quite different, and in many such metals they vanish.", "DFT can miss strong correlation in the 5f bands of neptunium, so the real states at the Fermi level may be quite different.", "r²SCAN can give a metal moments that are too large, or that the real one lacks, and can choose the wrong order."], "caution": "Some of these results are doubtful; see the notes after them.", "values": {"magnetic_order": "antiferromagnetic", "kind_of_order_is_decided_in_this_method": true, "net_moment_μB_per_formula_unit": 0.0, "site_moments_μB": {"Np": [3.5, -3.5]}, "with_spin_orbit": {"sizes_of_spin_moments_μB": {"Np": 3.27}}, "without_it_on_the_same_k_points": {"sizes_of_spin_moments_μB": {"Np": 3.5}}, "list_of_orders_from_another_structure_or_filling": [{"order": "the ground state's order (spins opposed in all of the Np–Np pairs at 3.85 Å and half at 5.62 Å)", "energy_meV_per_magnetic_atom": -64}, {"order": "spins opposed in none of the Np–Np pairs at 3.85 Å and all at 5.62 Å", "energy_meV_per_magnetic_atom": -22}, {"order": "parallel spins", "energy_meV_per_magnetic_atom": 0}, {"order": "spins opposed in half of the Np–Np pairs at 3.85 Å and half at 5.62 Å", "energy_meV_per_magnetic_atom": 1.5}]}, "structure": {"cell": {"a": 3.863, "c": 9.874}, "sites": [["Np", "2a", 0, 0, 0], ["Co", "4d", 0, 0.5, 0.25], ["Si", "4e", 0, 0, 0.3701]], "relaxed_in": "r²SCAN", "starting_structure": "a calculated one from the Materials Project"}, "ground_state": {"method": "r²SCAN", "program": "dft", "energy_above_hull_meV_per_atom": 0}, "notes_on_the_results": {"notes": ["By their coarse meshes of k-points, the list's energies can be several meV off.", "Spins are opposed in all of the Np–Np pairs at 3.86 Å and in none at 5.46 Å. The spins form alternating (110) layers, 2.7 Å apart.", "This is the lowest state found from four collinear starts. The list's distances and energies, per Np, are from rougher runs with fewer k-points, on the structure to which parallel spins first relaxed. With the two compared states relaxed and with the full k-points, this state lies 15.2 meV per Np below parallel spins.", "Parallel spins gain 53 meV per Np by a distortion that changes the crystal's symmetry, to which an opposed order led, and the comparison allows for that. Much of that gain may come from another filling of the f orbitals, and not from the atoms' moves.", "The list is from before parallel spins gained 53 meV per Np, so its differences hold much of that gain, and aren't couplings of the spins.", "Spin–orbit coupling takes the ground state's density of states at the Fermi level from 0.51 to 0.62 per eV per atom."]}}